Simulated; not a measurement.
{"formula": "InTe", "space_group": "R-3m", "property": "Seebeck coefficient against doping and temperature", "of": {"carriers": "holes"}, "method": {"name": "Boltzmann equation at a constant relaxation time, on r²SCAN's bands with spin–orbit coupling and without rVV10", "program": "The DFT code and BoltzTraP2 26.3.1", "known_error": "In our tests on 18 doped crystals with gaps under 1 eV in r²SCAN, it missed 76 measured coefficients by 24 μV/K in the median, and nine in ten by under 100. Our checks add no k-points between the lines that a note describes, so a value can occasionally be off by several times what they show, above all where many bands cross near an edge, as in a supercell."}, "notes": ["Each mass is that of one parabolic band with as many holes and the same conductivity or Seebeck coefficient. Those are of the holes alone, and count the undoped crystal's own among them.", "The values without an axis are for grains of all orientations side by side.", "While one sign of carrier conducts, the coefficient depends on how the relaxation time changes with energy, and not on its length. The second set of values has scattering in proportion to the density of states, which in doped crystals missed measurements by more, nearly always falling short, and sometimes had the wrong sign.", "The highest power factor is sought among the dopings of 10¹⁷ to 10²¹ per cm³ that give the coefficient the carriers' own sign, and leave the Fermi level within 0.5 eV of the gap.", "Doping only moves the Fermi level in the static crystal's bands, which is crude at 10²¹ per cm³. Phonon drag and polarons are left out, and whether the crystal can be so doped or so heated isn't calculated.", "The remaining notes are on the crystal's structure and ground state.", "Without spin–orbit coupling, a narrow gap in r²SCAN+rVV10 of a compound of Sb, Te, Hg or Tl can be too wide as well as too narrow."], "caution": "Some of these results are doubtful; see the notes after them.", "structure": {"cell": {"a": 4.317, "c": 26.71}, "sites": [["In", "6c", 0, 0, 0.052], ["Te", "6c", 0, 0, 0.2298]], "relaxed_in": "r²SCAN+rVV10", "starting_structure": "a calculated one from the Alexandria database"}, "values": {"net_doping_per_cm3": [1e+18, 1e+19, 1e+20, 1e+21], "seebeck_coefficient_microvolt_per_K": {"300 K": [351, 170, 55, null], "600 K": [432, 261, 105, null], "900 K": [83, 297, 147, null]}, "seebeck_coefficient_with_scattering_by_density_of_states_microvolt_per_K": {"300 K": [287, 113, 24, null], "600 K": [375, 196, 55, null], "900 K": [185, 239, 87, null]}, "seebeck_coefficient_by_axis_microvolt_per_K": {"a": {"300 K": [360, 182, 69, null], "600 K": [421, 284, 128, null], "900 K": [-130, 296, 174, null]}, "c": {"300 K": [348, 168, 50, null], "600 K": [436, 255, 97, null], "900 K": [215, 297, 136, null]}}, "conductivity_over_relaxation_time_1e18_per_ohm_m_s": {"300 K": [0.12, 1.1, 8.3, null], "600 K": [0.1, 0.97, 7.8, null], "900 K": [0.27, 0.88, 7.3, null]}, "conductivity_over_relaxation_time_by_axis_1e18_per_ohm_m_s": {"a": {"300 K": [0.037, 0.35, 3.2, null], "600 K": [0.035, 0.33, 3.2, null], "900 K": [0.16, 0.35, 3.2, null]}, "c": {"300 K": [0.3, 2.7, 18, null], "600 K": [0.24, 2.2, 17, null], "900 K": [0.51, 1.9, 16, null]}}, "undoped_seebeck_coefficient_microvolt_per_K": {"300 K": 60, "600 K": -33, "900 K": -58}, "undoped_seebeck_coefficient_with_scattering_by_density_of_states_microvolt_per_K": {"300 K": 470, "600 K": 178, "900 K": 92}, "undoped_seebeck_coefficient_by_axis_microvolt_per_K": {"a": {"300 K": -532, "600 K": -338, "900 K": -262}, "c": {"300 K": 427, "600 K": 183, "900 K": 103}}, "undoped_conductivity_over_relaxation_time_1e18_per_ohm_m_s": {"300 K": 4.8e-05, "600 K": 0.025, "900 K": 0.26}, "undoped_conductivity_over_relaxation_time_by_axis_1e18_per_ohm_m_s": {"a": {"300 K": 2.7e-05, "600 K": 0.016, "900 K": 0.17}, "c": {"300 K": 8.9e-05, "600 K": 0.044, "900 K": 0.44}}, "undoped_carriers_of_each_sign_per_cm3": {"300 K": 210000000000000.0, "600 K": 1.3e+17, "900 K": 1.4e+18}, "fermi_level_below_the_valence_band_top_eV": {"300 K": [-0.04, 0.03, 0.18, null], "600 K": [-0.14, -0.02, 0.17, null], "900 K": [-0.22, -0.09, 0.14, null]}, "conductivity_mass_in_electron_masses": {"300 K": [0.23, 0.25, 0.34, null], "600 K": [0.28, 0.29, 0.36, null], "900 K": [0.33, 0.33, 0.39, null]}, "seebeck_mass_in_electron_masses": {"300 K": [0.33, 0.34, 0.4, null], "600 K": [0.37, 0.37, 0.41, null], "900 K": [0.39, 0.4, 0.43, null]}, "highest_power_factor_over_relaxation_time_1e10_W_per_m_K2_s": {"300 K": 3.5, "600 K": 9.1, "900 K": 16}, "doping_at_that_power_factor_per_cm3": {"300 K": 2e+19, "600 K": 5e+19, "900 K": 1e+20}, "seebeck_coefficient_at_that_power_factor_microvolt_per_K": {"300 K": 138, "600 K": 140, "900 K": 142}, "gap_of_these_bands_eV": 0.54}, "ground_state": {"method": "r²SCAN+rVV10", "program": "dft", "energy_above_hull_meV_per_atom": 0, "magnetic_order": "none"}, "notes_on_the_results": {"notes": ["The undoped crystal's own electrons and holes change the coefficient by 10 μV/K or more up to 10¹⁸ per cm³ at 600 K and up to 10¹⁹ at 900 K, and the second set's often at heavier doping and lower temperature too. Those values hang on the gap, and on giving electrons and holes the same relaxation time. r²SCAN usually makes a gap too narrow. HSE06 gives these bands a gap of 0.84 eV.", "The bands have a gap of 0.54 eV, against a gap of 0.64 eV without spin–orbit coupling.", "Within 0.3 eV of their top, the valence bands have maxima at the zone-boundary point k = (0, 0, 1.5) (one valley). Here k is in the reciprocal axes of the conventional cell. Valleys with a barrier of under 15 meV between them count as one. Where two bands cross, the interpolation can make the crossing look like a valley.", "The sums count the calculated bands' states within 1.2 eV of the band edges, with BoltzTraP2's limit on the Fermi function's argument (fd._FD_XMAX) set to 60. For the second set, our script finds the mean squared velocity at each energy in bins of 0.005 meV, on up to eight randomly shifted k-meshes.", "BoltzTraP2 interpolated the bands from 1,055 k-points that symmetry leaves distinct, and misses further points near the edges by about 1 meV. The crystal's lattice planes lie up to 8.9 Å apart, so each k-point near a band edge was put on a line of 16 across the zone, at right angles to those planes. As a check, the sums were repeated with lines of half as many, and with a Fourier series that is smoother from one line to the next, each time with other random shifts. That changes the given tables of Seebeck coefficients and conductivities by 2% or less, with a coefficient's size taken as at least 86 μV/K and at most 500.", "The undoped values hang on the gap, and the coefficient above all on the assumption that electrons and holes have the same relaxation time. At 600 and 900 K the two sets disagree even in its sign, so the bands alone don't settle it. At 300 K they hold only for a perfect crystal, since a real one's defects can outnumber so few carriers.", "A null Seebeck coefficient at one doping is where the Fermi level would lie over 0.5 eV beyond the gap, which wasn't calculated."]}, "run_times": {"this_property": ["r²SCAN single point, 2 runs (4 atoms): 5 s (81 k-points) and 7 s (338 k-points) on 4 vCPUs (AMD EPYC).", "r²SCAN single point with band energies, 2 runs (4 atoms, 196 k-points): 7 s (bands at 9 k-points) and 9 s (bands at 88 k-points) on 4 vCPUs (AMD EPYC).", "r²SCAN+SOC single point with band energies, 3 runs (4 atoms, 196 k-points): from 6 s (bands at 42 k-points) to 9 s (bands at 89 k-points) on 16 vCPUs (AMD EPYC), summing to 23 s.", "r²SCAN+SOC single point with band energies (4 atoms, 196 k-points, bands at 3 k-points): 10 s on 4 vCPUs (AMD EPYC).", "r²SCAN+SOC single point with band energies, 4 runs (4 atoms, 196 k-points): from 53 s (bands at 224 k-points) to 2.9 min (bands at 223 k-points) on 4 vCPUs (Intel Xeon), summing to 8.3 min.", "BoltzTraP2, band interpolation and Boltzmann transport, 3 runs (4 atoms, 5 bands): from 22 s to 52 s (both of those: 1,055 irreducible k-points) on 4 vCPUs (AMD EPYC), summing to 99 s.", "BoltzTraP2, band interpolation and search for valleys (4 atoms, 5 bands, 166 irreducible k-points): 11 s on 4 vCPUs (Intel Xeon).", "Together these used 49 vCPU-minutes."]}}